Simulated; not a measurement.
{"formula": "SrCuAg", "space_group": "P-6m2", "property": "electric field gradients and quadrupole couplings", "method": {"name": "r²SCAN", "program": "dft", "known_error": "In our tests on 74 crystals, 83 quadrupole couplings of various elements lay typically 10% from the measured ones, and within 25% four times in five, though small ones can be far off."}, "notes": ["The gradients are for atoms at rest. Vzz is the tensor's principal value of largest size. A coupling is the size of eQVzz/h, for the isotope's tabulated quadrupole moment Q (Stone, IAEA, INDC(NDS)-0833, 2021)."], "caution": "Some of these results are doubtful; see the notes after them.", "structure": {"cell": {"a": 4.499, "c": 4.174}, "sites": [["Sr", "1a", 0, 0, 0], ["Cu", "1d", "1/3", "2/3", 0.5], ["Ag", "1f", "2/3", "1/3", 0.5]], "relaxed_in": "r²SCAN", "starting_structure": "a calculated one from the Alexandria database"}, "values": {"sites": {"Sr": {"Vzz_1e21_V_per_m2": -1.89, "asymmetry": 0.0, "isotope": "87Sr", "quadrupole_coupling_size_MHz": 13.9, "highest_NQR_line_MHz": 2.32}, "Cu": {"Vzz_1e21_V_per_m2": 4.19, "asymmetry": 0.0, "Vzz_axis": "along c", "isotope": "63Cu", "quadrupole_coupling_size_MHz": 22.3, "highest_NQR_line_MHz": 11.1}, "Ag": {"Vzz_1e21_V_per_m2": 8.59, "asymmetry": 0.0}}}, "ground_state": {"method": "r²SCAN", "program": "dft", "energy_above_hull_meV_per_atom": 62, "magnetic_order": "none"}, "notes_on_the_results": {"notes": ["By Löwdin's projections, Cu's d orbitals hold 9.82 electrons, and dxy + dx²−y² − (dxz + dyz)/2 − dz² is −0.01, with z along the axis of Vzz. These counts move charge from anions to cations, so they compare only between sites with like neighbours, and to about 0.03 electron. A positive imbalance makes Vzz more positive, but uneven p orbitals, which aren't counted, often outweigh it.", "At Sr and Ag, a coarser mesh of k-points may change the gradient by up to a quarter, or by 0.04 × 10²¹ V/m² where it is small."]}, "run_times": {"this_property": ["r²SCAN single point with electric field gradients (3 atoms, 16,875 k-points): 16 s on 16 vCPUs (AMD EPYC).", "r²SCAN single point with electric field gradients (3 atoms, 6,480 k-points): 32 s on 4 vCPUs (AMD EPYC).", "r²SCAN single point (3 atoms, 3,600 k-points): 24 s on 4 vCPUs (AMD EPYC).", "Together these used 8.0 vCPU-minutes."]}}